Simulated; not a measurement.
{"what": "the Hf 4f and O 1s XPS lines at a defect", "defect": "Hf in place of Ga", "passivant": "H", "place": "2.2 Å into the amorphous InGa₃Zn₂O₈ from interface 1, amorphous InGa₃Zn₂O₈ under amorphous Al₂O₃", "stack": "amorphous Al₂O₃ on amorphous InGa₃Zn₂O₈", "model": "The clean cell has 270 atoms and is 11.0 × 11.0 Å in the plane. It repeats 14 Å of amorphous InGa₃Zn₂O₈ and 11 Å of amorphous Al₂O₃, with no vacuum. The periodic stack has 14 Å of amorphous InGa₃Zn₂O₈ and 11 Å of amorphous Al₂O₃, with two abrupt interfaces and no hydrogen. Both glasses were melted and quenched together, with walls to keep their cations from mixing, on the learned potential NEP89, and then annealed on the learned potential PET-MAD, while a restraint kept the layers from polarising along the normal. This one was chosen from 8 that r²SCAN relaxed, by their energies, gaps, built-in fields and odd coordinations. It was quenched as InGaZnO₄, and Ga then replaced half of the In, evenly in depth and on the sites with fewer neighbours. r²SCAN aged it by keeping whichever of 1022 local disturbances lowered it, and relaxed its atoms and its period at a fixed area. The glass rearranged on that replacement, with atoms moving by up to 2.2 Å, so a site may have other neighbours than in the InGaZnO₄ stack. It is one model of many possible local structures.", "method": "XPS binding energies by ΔSCF in VASP 6.6.1, with plane waves to 420 eV and PAW potentials, in the screened hybrid HSE06, the meta-GGA r²SCAN and the GGA PBEsol, each self-consistent. A binding energy is the total energy with one core electron taken from one atom, less the ground state's, with the atoms held. The valence electrons relax about the hole. The hole is spherical and has no spin, and the other core electrons are frozen, so there are no multiplets, spin–orbit splittings, satellites or widths. The structures were relaxed beforehand in our DFT code's HSE06. The runs have the one k-point (¼, ¼, ¼). The electron leaves the cell, and the hole's periodic images are removed by this study's own solution of Komsa and Pasquarello's model, with the layers' calculated optical permittivities. That leaves a lone hole at its nearest interface, with the thick layer on each side going on for ever, and with any layer of under 8.5 Å between them as it is. No layer has free carriers. The defect has the lowest form that a search found near its site, from starts that were built by rule or proposed by learned potentials. It's named as it was built, and its bonds show what it became. Only a few of the added and near atoms have a hole. Most near ones were picked for a bond to an added atom or for the largest change of their potential in our DFT code, so they aren't typical. Each charge has the spin that a search for lower electronic states found in our DFT code, and keeps it with the hole. Of the charges that stayed at the defect, those given are up to three that HSE06 has lowest as the Fermi level crosses the upper half of the gap of amorphous InGa₃Zn₂O₈, with the one at its top, and the neutral one of a bare O vacancy. None under −4 was tried, and those over +4 only for some impurities and added protons. The defect's own images are removed by that model too, with static permittivities, and its cell is lined up with the clean stack at the far atoms. The PAW files are Al_GW, Ga_d, H, Hf_sv_GW, In_d, O and Zn. VASP's warning from BRMIX comes once, as a charged cell's run starts from neutral atoms' densities, and is harmless there. Where mixing didn't settle, a run went on by direct minimisation, and any error from FEXCP is that first try's.", "known_errors": "Against measurements, this study's HSE06 values (r²SCAN's at metals) were off on average by 0.32 eV (28.4%) in 55 shifts of atoms at interfaces or defects (with the right sign in 50 of the 51 of 0.3 eV or more), 0.33 eV (12.1%) in 16 shifts between layers (with the right sign in 16 of the 16 of 0.3 eV or more) and 0.42 eV (42% of a typical shift of 1 eV) in 38 lines counted from another element's or from a metal's Fermi level. Our marks are 25% with nine right signs in ten for each of the first two groups, and 0.5 eV for the third. By those, the first misses. Without GeO₂'s values, whose miss led us to change Ge's PAW file, the first group was 0.29 eV (26.6%) off, and the first misses. 49 more measured values have no calculated one. A measured peak's assignment to a bonding is itself often inferred, and some were measured on another shell, as Ga's and Ge's 3d. Of the shifts in the first two groups, O's 12 were 0.50 eV (32.1%) off. As a test of the frozen core, HSE06's shifts between gas molecules were set against all-electron ΔSCF in PySCF: Hf 4f was, on average over 3 shifts, 0.29 eV (21%) too large; O 1s was, on average over 15 shifts, 0.02 eV (1%) off. In r²SCAN, a cell of twice the area moved six shifts in three clean stacks by up to 0.04 eV (4% of a shift of 1 eV), and a 4 × 4 mesh of k-points by up to 0.01. A shift between two layers includes this model's interface dipole. Its error can only be judged from the band offsets, which have the functional's own error too. Over this study's defects the size checks average 0.02, 0.03 and 0.07 eV at charges 0, ±1 and ±2 (about 9, 3 and 6% of the initial-state changes), though far-reaching forms have none. At ±3 and ±4, where few have one, the correction for the defect's images averages 0.4 eV (25%). No higher charge has one, so those are the least sure. ", "notes": ["With the defect in charge +2, 6 bonds beyond the defect's own atoms have formed or broken, so the changes include a rearrangement of the stack."], "conventions": "A shift is positive where the binding energy is higher, and counts from a layer's mean line in the clean stack: O 1s from that of the amorphous InGa₃Zn₂O₈ and O 1s from that of the amorphous Al₂O₃. A mean line is that of the layer's regular inner atoms, with their mean initial state and the mean screening of up to three of them. A shift's initial-state part is that of the core's Kohn–Sham level in the ground state, and its final-state part is the rest, which comes from how the hole is screened. Where both layers have an element, each atom's shift counts from the layer in which it lies. No shift between the two layers is given, since this model's interface dipole is probably far from a real stack's. Each binding energy is calculated as a difference from the same line in a gas, and put on an absolute scale by the measured O 1s at 539.9 eV in H₂O (as given in Huang, J. Chem. Theory Comput., 20, 7990, 2024). A shift uses no measured value. The valence edge of amorphous InGa₃Zn₂O₈ is its bulk's, at the layer's middle in the clean stack, in each functional's own bands, and a crystal's includes spin–orbit coupling. Its distance from this cell's last filled level is our DFT code's, with r²SCAN's for PBEsol. A measurement from the Fermi level is higher by that level's height over the edge. An IAO charge is an atom's charge in our DFT code's intrinsic atomic orbitals, in HSE06, without the hole. Atoms keep their numbers in the clean stack. A depth counts from the plane that divides two layers, which an interface's own atoms can lie on either side of. Interface 1 is amorphous InGa₃Zn₂O₈ under amorphous Al₂O₃. Interface 2 is amorphous InGa₃Zn₂O₈ over amorphous Al₂O₃. Added atoms follow the last. A change is an atom's binding energy with the defect, less its own in the clean stack. Places in Å count from the defect's centre, with z across the layers.", "mean_lines_of_the_clean_stack": [{"line": "O 1s", "layer": "amorphous InGa₃Zn₂O₈", "inner_atoms": 45, "of_which_a_hole_counts_in_the_mean": 3, "shift_eV": "the zero", "O 1s binding energy from the valence edge of amorphous InGa₃Zn₂O₈, eV": {"HSE06": 528.02, "r²SCAN": 528.86, "PBEsol": 529.22}, "standard_deviation_of_their_initial_state_shifts_in_PBEsol_eV": 0.39, "slope_of_the_layer's_initial_state_shifts_along_z_in_PBEsol_eV_per_nm": 0.11, "part of the line that is screening by the other layers, in the continuum model, eV": 0.03}, {"line": "O 1s", "layer": "amorphous Al₂O₃", "inner_atoms": 39, "of_which_a_hole_counts_in_the_mean": 3, "shift_eV": "the zero", "standard_deviation_of_their_initial_state_shifts_in_PBEsol_eV": 0.45, "slope_of_the_layer's_initial_state_shifts_along_z_in_PBEsol_eV_per_nm": -0.11, "part of the line that is screening by the other layers, in the continuum model, eV": -0.04}], "the_same_atoms_in_the_clean_stack": [{"atom": "O104", "place": "4.3 Å into the amorphous InGa₃Zn₂O₈ from interface 1", "bonds_angstrom": {"Ga10": 1.884, "Zn43": 1.985, "In38": 2.175}, "bond_angles_degrees": [96, 124, 137], "iao_charge": -0.96, "O 1s shift, eV": {"HSE06": -0.45, "r²SCAN": -0.44, "PBEsol": -0.42}, "parts_of_PBEsol's_shift_eV": {"initial_state": -0.28, "final_state": -0.14}}, {"atom": "O138", "place": "1.5 Å into the amorphous InGa₃Zn₂O₈ from interface 1", "bonds_angstrom": {"Ga3": 1.845, "Ga14": 1.869, "Zn59": 1.978}, "bond_angles_degrees": [96, 126, 138], "iao_charge": -0.92, "O 1s shift, eV": {"HSE06": -0.43, "r²SCAN": -0.38, "PBEsol": -0.34}, "parts_of_PBEsol's_shift_eV": {"initial_state": -0.56, "final_state": 0.22}}], "with_the_defect": [{"charge": "+2", "net_spin_moment_mu_B": 0, "Fermi levels at which our DFT code's HSE06 has it lowest of the charges that stayed at the defect, in eV over the valence edge of amorphous InGa₃Zn₂O₈ where that layer comes nearest, in a gap of 2.86 eV": [0.0, 2.86], "place": "2.5 Å into the amorphous InGa₃Zn₂O₈ from interface 1", "new_bonds_angstrom": {"In40–O246": 2.41, "Zn47–O204": 2.01, "O104–H272": 0.98, "O138–Hf271": 1.97, "O216–Hf271": 2.13, "O226–Hf271": 2.82, "O246–Hf271": 2.2, "O266–Hf271": 1.97, "O268–Hf271": 2.05}, "broken_bonds_angstrom": {"Ga25–O106": 2.95, "Zn46–O77": 2.49, "Zn47–O226": 2.71, "Al179–O216": 3.04}, "atoms_with_a_hole": [{"atom": "Hf271", "which": "added", "place": "1.7 Å into the amorphous InGa₃Zn₂O₈ from interface 1", "bonds_angstrom": {"O138": 1.966, "O266": 1.969, "O268": 2.053, "O216": 2.132, "O246": 2.195, "O226": 2.819}, "iao_charge": 1.62, "Hf 4f binding energy from the valence edge of amorphous InGa₃Zn₂O₈, less that of gaseous HfF₄ from the vacuum, eV": {"HSE06": -10.9, "r²SCAN": -10.04, "PBEsol": -9.82}}, {"atom": "O104", "which": "bonded to the added H", "place": "4.0 Å into the amorphous InGa₃Zn₂O₈ from interface 1", "bonds_angstrom": {"H272": 0.985, "Ga10": 1.991, "Zn43": 2.172, "In38": 2.445}, "iao_charge": -0.84, "O 1s shift, eV": {"HSE06": 1.82, "r²SCAN": 1.79, "PBEsol": 1.6}, "parts_of_PBEsol's_shift_eV": {"initial_state": 1.17, "final_state": 0.43}, "change_eV": {"HSE06": 2.27, "r²SCAN": 2.23, "PBEsol": 2.02}, "parts_of_PBEsol's_change_eV": {"initial_state": 1.45, "final_state": 0.57}}, {"atom": "O138", "which": "bonded to the added Hf", "place": "1.4 Å into the amorphous InGa₃Zn₂O₈ from interface 1", "bonds_angstrom": {"Ga14": 1.867, "Hf271": 1.966, "Zn59": 2.007}, "bond_angles_degrees": [95, 119, 145], "iao_charge": -0.87, "O 1s shift, eV": {"HSE06": -0.15, "r²SCAN": -0.13, "PBEsol": -0.12}, "parts_of_PBEsol's_shift_eV": {"initial_state": -0.28, "final_state": 0.16}, "change_eV": {"HSE06": 0.27, "r²SCAN": 0.25, "PBEsol": 0.22}, "parts_of_PBEsol's_change_eV": {"initial_state": 0.27, "final_state": -0.05}}], "near_atoms_angstrom": {"O268": [-1.11, -0.28, 1.55], "H272": [-0.01, 1.8, -0.74], "Hf271": [0.01, -1.8, 0.74], "O138": [1.56, -0.65, 1.09], "O266": [0.36, -1.65, -1.19], "Ga12": [-2.4, 0.53, 0.45], "O104": [0.59, 2.01, -1.5], "O74": [-1.62, 2.09, -0.05], "In38": [1.53, 0.06, -2.64], "O132": [-0.41, 0.33, -3.5], "O246": [-1.76, -3.09, 0.51], "Ga10": [-0.86, 2.08, -2.86], "Zn44": [-1.11, 3.55, 1.11], "O226": [-0.39, -1.86, 3.53], "O216": [0.55, -3.67, 1.62], "Zn43": [1.66, 3.74, -0.74], "Zn53": [-2.78, 3.28, -1.12], "O193": [0.51, 4.45, 0.64], "Zn47": [-1.34, -4.02, 2.18]}, "PBEsol's initial-state changes of the near atoms' lines, with no hole, eV": {"O268 1s": 0.23, "O138 1s": 0.27, "O266 1s": 0.05, "Ga12 2p": 0.25, "O104 1s": 1.45, "O74 1s": 0.49, "In38 3d": 0.62, "O132 1s": 0.49, "O246 1s": -0.11, "Ga10 2p": 0.54, "Zn44 2p": 0.32, "O226 1s": -0.06, "O216 1s": 0.75, "Zn43 2p": 0.39, "Zn53 2p": 0.29, "O193 1s": 0.18, "Zn47 2p": 0.66}}], "agreement_of_the_functionals_on_the_changes": {"margin": 0.1, "all methods": {"on_each_atom's_sign": {"agree": 2, "disagree": 0}, "on_each_pair's_order": {"agree": 1, "disagree": 0}}, "r²SCAN against HSE06": {"on_each_atom's_sign": {"agree": 2, "disagree": 0}, "on_each_pair's_order": {"agree": 1, "disagree": 0}, "mean_difference": -0.03, "mean_absolute_difference_as_percent_of_the_mean_size": 2.4, "mean_absolute_difference_in_changes_between_atoms_as_percent_of_their_mean_size": 1.0}, "PBEsol against HSE06": {"on_each_atom's_sign": {"agree": 2, "disagree": 0}, "on_each_pair's_order": {"agree": 1, "disagree": 0}, "mean_difference": -0.15, "mean_absolute_difference_as_percent_of_the_mean_size": 11.8, "mean_absolute_difference_in_changes_between_atoms_as_percent_of_their_mean_size": 10.0}}, "median minutes for one hole on 32 CPUs, with each functional starting from the last one's orbitals": {"PBEsol": 8.8, "r²SCAN": 5.8, "HSE06": 64.5}, "run_times": ["single points of the ground state in VASP, in PBEsol, then r²SCAN, then HSE06, 2 runs (270 to 271 atoms): 6,220 to 6,343 s each on 32 vCPUs (AMD EPYC).", "single points with a core hole in VASP, in PBEsol, then r²SCAN, then HSE06, 10 runs (270 to 271 atoms): 3,157 to 5,814 s each on 32 vCPUs (AMD EPYC, Intel Xeon)."]}